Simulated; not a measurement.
{"formula": "V5W4Pd", "space_group": "P4/mmm", "property": "magnetocrystalline anisotropy and orbital moments", "method": {"name": "r²SCAN with spin–orbit coupling, in the projected form, by second variation, summed by tetrahedra", "program": "dft", "known_error": "On 20 ferromagnetic metals in our tests, given their measured structures and orders, it had the measured easy direction for 16 and the anisotropy constant within a factor of two for 10, but another order can reverse its sign. r²SCAN has no unique form for spins that can tilt. On 60 random magnets with small cells, in the DFT code but with smearing, older PAW data and coarser k-meshes, the spin–orbit part in its multicollinear form, which we trust less, differed from the projected form's by a median of 21%, and had the other sign for 6. In the projected form, second variation came within 10% of self-consistent runs for 56 of the 58 of those that had both."}, "notes": ["With so heavy an element, second variation can be a third off a self-consistent result.", "The anisotropy is for 0 K, and includes the dipolar energy. We haven't tested the orbital moments against measurements.", "An element's sites are numbered as they come in the structure.", "The remaining notes are on the crystal's structure and ground state.", "r²SCAN can give a metal moments that are too large, or that the real one lacks, and can choose the wrong order."], "caution": "The crystal's structure or ground state is in some doubt; see the notes after the results.", "values": {"anisotropy_constant_MJ_per_m3": -0.65, "anisotropy_energy_meV_per_magnetic_atom": -0.29, "easy_plane_at_right_angles_to": "c", "direction_is_clear_of_the_k_point_error": true, "spin_magnetisation_T": 0.13, "orbital_moments_μB": {"spins along c": {"V1": -0.002, "V2": -0.011, "V3": -0.047, "W1": -0.007, "W2": -0.008, "Pd": 0.009}, "spins along a": {"V1": -0.004, "V2": -0.008, "V3": -0.038, "W1": -0.003, "W2": -0.01, "Pd": 0.007}}}, "structure": {"cell": {"a": 3.074, "c": 15.307}, "sites": [["V", "1a", 0, 0, 0], ["V", "2g", 0, 0, 0.2006], ["V", "2g", 0, 0, 0.3955], ["W", "2h", 0.5, 0.5, 0.0997], ["W", "2h", 0.5, 0.5, 0.3007], ["Pd", "1d", 0.5, 0.5, 0.5]], "relaxed_in": "r²SCAN", "starting_structure": "a calculated one from the Alexandria database"}, "ground_state": {"method": "r²SCAN", "program": "dft", "energy_above_hull_meV_per_atom": 44, "magnetic_order": "ferromagnetic", "kind_of_order_is_decided_in_this_method": false}, "notes_on_the_results": {"notes": ["Spin–orbit coupling is added to the collinear state by second variation. In r²SCAN the spin moments within atomic spheres are V1 −0.03, V2 −0.12, V3 0.86, W1 0.03, W2 −0.10, Pd 0.12 μB.", "The spins lie in the plane at right angles to c. Along c they cost 0.294 meV per magnetic atom more, so K = −0.65 MJ/m³, to within about 0.10 from the k-points and how they are summed.", "In meV per magnetic atom, the energy along a less that along c is made of −0.290 from spin–orbit coupling in second variation with smearing, +0.005 from removing the smearing and −0.009 from the dipolar fields between the atoms (without a sample's shape). Half the change in each element's spin–orbit energy is V −0.022, W −0.285, Pd +0.052. That splits what two elements cause together equally between them, and would add up to the first part if second order were exact.", "Orbital moments are means over a site's atoms, projected on orthogonalised (Löwdin) atomic orbitals, in second variation, and positive where parallel to the atom's spin.", "The anisotropy field 2|K|/M would be 12.8 T, but no field, magnetic hardness or energy product is given as a value where μ₀M is under 0.2 T.", "The dipolar part is summed over the spin density of the run without spin–orbit coupling. It leaves out each atom's field on itself, taking an atom to be all the points that lie nearest to it.", "In its projected form, r²SCAN sees the spin density only along the direction that is being tested, so a tilt of the spins away from that direction has no exchange field.", "The finest k-mesh has 7,776 points. The directions' energies are summed on it by tetrahedra, which have no smearing but converge more slowly with the k-mesh. The density, the spin and orbital moments and the elements' shares have a Gaussian smearing of 0.1 eV. The PAW data and the cutoff, of 429 eV, are the defaults of the DFT code.", "The remaining notes are on the crystal's structure and ground state.", "The magnetic order is undecided, since the lowest states are too close to rank with confidence."]}, "run_times": {"this_property": ["r²SCAN single point (10 atoms, 288 k-points, spin-polarised): 39 s on 4 vCPUs (Intel Xeon).", "NumPy and SciPy, dipolar sum over the spin density: 9 s on 4 vCPUs (Intel Xeon).", "r²SCAN single point with force-theorem magnetic anisotropy, continued from the converged state, 2 runs (10 atoms, 288 k-points, spin-polarised): 7.8 min (2,304-point k-mesh for the non-self-consistent bands) and 17 min (7,776-point k-mesh for the non-self-consistent bands) on 4 vCPUs (Intel Xeon).", "Together these used 1.7 vCPU-hours."]}}